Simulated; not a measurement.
{"formula": "NaGaSn2Cl6", "space_group": "R3", "property": "refractive index and optical absorption", "method": {"name": "r²SCAN+rVV10 by independent particles, moved to HSE06's gap, without excitons, local fields, phonons or spin–orbit coupling", "program": "dft", "known_error": "In our tests on 54 crystals with direct gaps over 1.2 eV, it missed the refractive index measured below the gap by 3% on average, while Abbe numbers were about a quarter too high, and absorption near the edge was often only half the measured."}, "notes": ["The onsets rest on HSE06's gap, which is too narrow in such halides, and leave out excitons, which lower a real edge and so take back part of that error. In our tests on five, that gap lay from 1.5 eV under the measured edge of absorption to 0.3 above it.", "If this is a halide perovskite, its gap with the coupling is far too narrow: in our tests by 0.5 eV with germanium, and in static cubic cells by 1.1 to 2.1 with tin and 1.5 with lead.", "Coordinates of k are in the reciprocal axes of the conventional cell.", "The remaining notes are on the crystal's structure and ground state.", "The gap of a halide in r²SCAN+rVV10 is typically 25 to 35% too narrow, by our tests."], "caution": "The crystal's structure or ground state is in some doubt; see the notes after the results.", "values": {"refractive_index_at_long_wavelengths": 2.0, "electronic_permittivity": 4.01, "refractive_index_at_589_nm": 2.08, "refractive_index_at_589_nm_by_polarisation": {"across c": 2.09, "along c": 2.06}, "birefringence_at_long_wavelengths": 0.027, "birefringence_at_589_nm": 0.03, "abbe_number": 17, "onset_of_direct_absorption_at_1_per_μm_eV": 4.19, "onset_above_band_gap_eV": 0.18, "onset_of_direct_absorption_at_10_per_μm_eV": 4.24, "direct_absorption_at_589_nm_per_μm": 0, "efficiency_of_an_ideal_solar_cell_0.5_μm_thick_by_direct_absorption_percent": 0.0}, "structure": {"cell": {"a": 7.69, "c": 16.56}, "sites": [["Na", "3a", 0, 0, 0], ["Ga", "3a", 0, 0, 0.4807], ["Sn", "3a", 0, 0, 0.2224], ["Sn", "3a", 0, 0, 0.7089], ["Cl", "9b", 0.0375, 0.2849, 0.609], ["Cl", "9b", 0.0802, 0.6809, 0.7892]], "relaxed_in": "r²SCAN+rVV10", "starting_structure": "a calculated one from the Alexandria database"}, "ground_state": {"method": "r²SCAN+rVV10", "program": "dft", "energy_above_hull_meV_per_atom": 107, "magnetic_order": "none"}, "notes_on_the_results": {"notes": ["Every transition is moved up by 0.58 eV, which makes the least direct gap 4.19 eV, as in HSE06. The band gap in HSE06 is 4.02 eV, and without phonons nothing is absorbed between the two.", "The transition across r²SCAN+rVV10's least direct gap, at the zone-boundary point k = (0, 0.5, 1), is weak: its Kane energy 2|p|²/m is 0.72 eV, as a mean over polarisations (0.70 across c and 0.76 along c). The first transition at that point whose mean Kane energy is 1 eV or more lies 0.55 eV higher. But absorption is strong just above that gap, so the transition across the least direct gap doesn't describe the edge.", "Up to 11 eV, the mean ε₂, smoothed by 0.1 eV, has peaks of 5.1 at 4.8 eV and 7.8 at 6.4 eV.", "Spin–orbit coupling, which is left out, narrows the band gap by 0.08 eV, but hardly changes the least direct one.", "The remaining notes are on the crystal's structure and ground state.", "The crystal's relaxation moved far from the starting structure."]}, "run_times": {"this_property": ["HSE06 single point with band energies (10 atoms, 3×3×3 k-mesh, bands at 4 k-points): 30 s on 16 vCPUs (Intel Xeon).", "r²SCAN+rVV10 single point with independent-particle optics (10 atoms, 4×4×4 k-mesh, 97 bands, k·p interpolation between the k-points): 49 s on 4 vCPUs (Intel Xeon).", "r²SCAN+rVV10 single point with independent-particle optics (10 atoms, 4×4×4 k-mesh, 1 k-point for the optics, 25 empty bands): 37 s on 4 vCPUs (Intel Xeon).", "Together these used 14 vCPU-minutes."]}}